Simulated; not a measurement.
{"formula": "Tl2BaCeF8", "space_group": "Pmmm", "property": "effective masses", "method": {"name": "r²SCAN without spin–orbit coupling or phonons, as the bare bands' conductivity masses, averaged over each edge's carriers at 300 K", "program": "The DFT code and BoltzTraP2 26.3.1"}, "notes": ["A carrier's mass is the harmonic mean over directions.", "The distance to the next band is the least at one k-point, among the states within 0.1 eV of the edge.", "A density-of-states mass gives the effective density of states at 300 K, and can lie under the conductivity mass where a band isn't parabolic.", "Spin–orbit coupling on its heavy atoms can change the masses markedly.", "Values are capped at 50 mₑ. A heavier mass is only rough, and the interpolation's noise can make it far too light.", "Coordinates of k are in the reciprocal axes of the conventional cell.", "The remaining notes are on the crystal's structure and ground state.", "Without spin–orbit coupling, the gap in r²SCAN of a halide of Tl or Pb is typically about 10% too narrow."], "caution": "Some of these results are doubtful; see the notes after them.", "values": {"electron_mass_mₑ": 25, "electron_masses_by_direction_mₑ": {"along a": 8.2, "along b": "over 50", "along c": "over 50"}, "electron_density_of_states_mass_mₑ": 20, "effective_density_of_conduction_states_at_300_K_per_cm3": 2.3e+21, "conduction_bottom_at": "zone-boundary point k = (0.5, 0.5, 0.5)", "distance_to_the_next_conduction_band_eV": 0.07, "hole_mass_mₑ": 3.8, "hole_masses_by_direction_mₑ": {"along b": 2.0, "along a": 4.3, "along c": 26}, "hole_density_of_states_mass_mₑ": 5.0, "effective_density_of_valence_states_at_300_K_per_cm3": 2.8e+20, "valence_top_at": "zone-boundary point k = (0.5, 0.5, 0.5)", "distance_to_the_next_valence_band_eV": 0.18}, "structure": {"cell": {"a": 4.08, "b": 6.609, "c": 8.391}, "sites": [["Tl", "2q", 0, 0, 0.2472], ["Ba", "1f", 0.5, 0.5, 0], ["Ce", "1h", 0.5, 0.5, 0.5], ["F", "2m", 0, 0.2543, 0], ["F", "2n", 0, 0.3155, 0.5], ["F", "4v", 0.5, 0.2998, 0.2886]], "relaxed_in": "r²SCAN", "starting_structure": "a calculated one from the Alexandria database"}, "ground_state": {"method": "r²SCAN", "program": "dft", "energy_above_hull_meV_per_atom": 25, "magnetic_order": "none"}, "notes_on_the_results": {"notes": ["Electrons, whose edge lies at the zone-boundary point k = (0.5, 0.5, 0.5): 8.24 mₑ along a, over 17000 along b and over 17000 along c, with a harmonic mean of 24.7. Their density-of-states mass, with all bands and valleys, is 20.2 mₑ. At the edge's own wavevector, the next band lies 0.16 eV higher. Among the states within 0.1 eV of the edge, that vertical distance falls to about 0.07 eV.", "HSE06 puts the conduction bottom at zone-boundary point k = (0.5, 0.5, 0), so the electrons' masses may differ from these.", "HSE06 puts the valence top at zone-boundary point k = (0.5, 0.5, 0), so the holes' masses may differ from these.", "The gap of these bands, 1.11 eV, is well under HSE06's with spin–orbit coupling, 2.02, so their edges may be other states than the real ones, or have other shapes.", "The conduction band may be cerium's 4f, which r²SCAN misplaces."], "on_the_method": {"known_error": "We have no test on bands as narrow as its electrons' and holes', whose masses depend strongly on the functional, and whose real carriers often hop as small polarons."}}, "run_times": {"this_property": ["r²SCAN single point with band energies, 3 runs (12 atoms, 54 k-points): from 10 s (bands at 1 k-point) to 32 s (bands at 54 k-points) on 4 vCPUs, summing to 55 s.", "r²SCAN single point with band energies, 3 runs (12 atoms, 54 k-points): from 15 s (bands at 276 k-points) to 25 s (bands at 320 k-points) on 16 vCPUs (Intel Xeon), summing to 61 s.", "BoltzTraP2, band interpolation and Boltzmann transport (12 atoms, 8 bands, 366 irreducible k-points): 6 s on 4 vCPUs (Intel Xeon).", "Together these used 20 vCPU-minutes."]}}